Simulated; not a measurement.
{"formula": "BaSnSi3O9", "space_group": "P-6c2", "property": "piezoelectric response", "method": {"name": "r²SCAN, from the Berry phases and stresses of strained cells, the Born charges and the vibrations at Γ, at 0 K", "program": "dft", "known_error": "In our tests of r²SCAN on three crystals like wurtzite, d₃₃ was 2 to 20% from the measured one, and a soft crystal's coefficients, or those whose electrons' and atoms' parts largely cancel, can be much further off."}, "notes": ["The coefficients are the independent ones of one domain, in Voigt's notation, with x along a and y in the plane of a and b. e is for a held strain, and d for a free crystal.", "The values leave out spin–orbit coupling.", "The remaining notes are on the crystal's structure and ground state.", "The gap in r²SCAN is typically 20 to 30% too narrow, by our tests."], "values": {"largest_longitudinal_e_C_per_m2": 0.17, "largest_longitudinal_d_pC_per_N": 1.5, "largest_shear_d_pC_per_N": 2.9, "size_of_hydrostatic_d_pC_per_N": 0.0, "largest_longitudinal_g_mV_m_per_N": 22.9, "largest_thickness_coupling_k2_percent": 0.2, "largest_shear_thickness_coupling_k2_percent": 0.8, "largest_clamped_film_e31f_C_per_m2": 0.23, "largest_harvesting_figure_GPa": 0.8, "e_C_per_m2": {"e22": 0.17}, "d_pC_per_N": {"d22": 1.5}, "elastic_constants_GPa": {"C11": 188, "C12": 76.0, "C13": 86.1, "C33": 202, "C44": 54.4}}, "structure": {"cell": {"a": 6.753, "c": 9.888}, "sites": [["Ba", "2a", 0, 0, 0], ["Sn", "2c", "1/3", "2/3", 0], ["Si", "6k", 0.4479, 0.0503, 0.25], ["O", "6k", 0.4174, 0.2774, 0.25], ["O", "12l", 0.0873, 0.41, 0.1144]], "relaxed_in": "r²SCAN", "starting_structure": "a measured one from the Crystallography Open Database"}, "ground_state": {"method": "r²SCAN", "program": "dft", "energy_above_hull_meV_per_atom": 0, "magnetic_order": "none"}, "notes_on_the_results": {"notes": ["The longitudinal e is largest in size along the lattice's [1 −1 0], at +0.17 C/m². Of that, +0.03 comes from the electrons with the atoms held, and +0.14 from the atoms' shifts, to which the vibration at 112 cm⁻¹ (70% Ba and 14% O, by kinetic energy) gives +0.26.", "A plate's most nearly longitudinal thickness vibration has a coupling k² of up to 0.2%, with the plate's normal along the lattice's [1 −1 0]. Along it, the static permittivity with the cell held is 7.2, and the stiffness against stretching is 188 GPa. A shear thickness vibration's k² is up to 0.8%, with the normal along a.", "In a film that its substrate holds in the plane, the transverse coefficient e₃₁,f, which is the charge on its faces for a stretch in the plane, is up to 0.23 C/m² in size, with the film's normal along the lattice's [1 −1 0]. The harvesting figure e₃₁,f²/ε is up to 0.8 GPa, with the normal along the lattice's [1 −1 0], where the film's relative permittivity is 7.2.", "In size, the largest longitudinal d is 1.5 pC/N, along the lattice's [1 −1 0]. The largest voltage coefficient g of a plate with electrodes on its faces, which is d over the free crystal's permittivity, both along its normal, is 22.9 mV m/N, along the lattice's [1 −1 0]. The largest shear coefficient of any cut is 2.9 pC/N in size, with the field along a, and the shear in a plane that contains the field. The crystal isn't polar, so an equal pressure on all sides gives no polarisation."]}, "run_times": {"this_property": ["r²SCAN DFPT Γ-point phonons, permittivity and Born charges with their ground state (28 atoms, 48 k-points): 6.5 min on 16 vCPUs (AMD EPYC).", "r²SCAN single point with Berry-phase polarisation, 4 runs (28 atoms, 48 k-points): 1.9 to 3.1 min each on 4 vCPUs (Intel Xeon), summing to 8.8 min.", "r²SCAN single point with Berry-phase polarisation (28 atoms, 48 k-points): 26 s on 16 vCPUs (AMD EPYC).", "Together these used 2.4 vCPU-hours."]}}